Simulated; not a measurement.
{"property": "XPS core-level shifts at a defect", "host": "silicon", "formula": "Si", "space_group": "Fd-3m", "defect": "an interstitial Y", "symbol": "Y_i(+3)", "charge": 3, "series": ["Core-level shifts of Y in silicon", "Core-level shifts of the host's atoms around an interstitial guest in silicon"], "method": "Every value is calculated by DFT, and not measured, in the plane-wave PAW program VASP 6.6.1. The cell has 216 sites, on a lattice from r²SCAN in our DFT code, with one mean-value k-point, a cutoff of 320 eV and the PAW files Si_GW and Y_sv. The start is the lowest state of this charge in an earlier search of many sites, shapes and spins, in r²SCAN and HSE06. Its relaxation is in the meta-GGA r²SCAN, as a closed shell. That state's bonds, charges and core levels are used to choose at most three atoms, within 5.5 Å of the defect. On that structure, r²SCAN, the screened hybrid HSE06 and the GGA PBEsol give each one's binding energy as the difference of two total energies (ΔSCF), without and with a whole core hole. Its electron leaves the cell, the valence electrons relax, and the atoms and the other core electrons are held. The hole has no spin, and there is no spin–orbit coupling. Such an energy holds a constant of the PAW file, so only its shift is given, from a reference in the same supercell. Our own code aligns each cell with the perfect one by its far atoms' core levels, and takes out the potential of a charged defect's images, as Kumagai and Oba's point charges (Phys. Rev. B 89, 195205) in the crystal's calculated static permittivity. The warm-ups start from neutral atoms' density, which in a charged cell draws a harmless warning from VASP's mixer (BRMIX).", "definitions": "A positive shift is to a higher binding energy. It's that between two peaks of one sample, with one Fermi level, in the limit of few defects. A defect that moves the Fermi level also moves all the peaks together, which isn't counted. A charged defect's own potential is counted, with no screening by free carriers or by a nearby defect of the other sign. The initial-state part is from the Kohn–Sham core level in the ground state, and the screening part is the rest, which is negative where the electrons screen the hole better than at the reference. The final state is the one that an SCF with a closed shell reached, and there are no satellites, widths or intensities. Few atoms lie beside a dilute defect, so a shift doesn't show that its peak could be seen. A small v is a vacancy.", "lab_check": "This method missed its lab check, whose mark was a mean miss of 25%. On 36 shifts of a host's atom with one or two known bonds changed, r²SCAN's mean miss was 0.63 eV, or 56% of the measured shifts' mean size (59% in HSE06 and 52% in PBEsol). Of the 34 that were measured at 0.3 eV or more, it gave 33 the right sign and 1 almost no shift, but it gave the smaller shift of Si–H in silicon the wrong sign. All are lines of O, C, Si, Ge or As, so no metal's line was checked, and none was measured at a lone defect in a bulk crystal. They are of the same bond at a surface, at an interface or in a film, where its strain, screening and charge differ. Our shift was too large in 13 of the 14 where our defect was charged (mostly O–H), and too small in 15 of the 22 where it was neutral. On 6 shifts between two forms of a guest, mostly in heavily doped or implanted samples, r²SCAN's mean miss was 2.55 eV (89%), with every sign right. Most of that miss is from two shifts in SiO₂ between forms of opposite charge, which it made about 2.5 times too large.", "known_error": "In our tests in r²SCAN, a cell about twice as large moved 35 shifts at 16 charged defects by a mean 0.02 eV (1.5% of their mean size) and at most 0.08, and 12 shifts at 6 neutral ones by a mean 0.04 eV (6%) and at most 0.15, at a deep defect in silicon. A cutoff of 600 eV with harder PAW files for the light elements moved 20 shifts by a mean 0.01 eV (0.7%). Like atoms' core levels in the perfect cells differ by up to 0.04 eV, and mostly by under 0.01, so a shift of under 0.1 eV means little. Searching 47 defects again, with three times the random moves, found a state that was over 0.1 eV lower at 5 of their 154 stable charges (3%), all in oxides.", "notes": ["With one k-point, atoms that should be alike beside a deep defect in silicon can differ in their places and shifts, and the most shifted of them is the one given. ", "In our tests on a few gas molecules, the frozen core of this PAW file for Si made Si 2p shifts about 10% larger than all-electron ΔSCF's in PySCF with bonds to F or Cl, and about 20% with bonds to O."], "lines": [{"line": "Y 3d", "atom": "Y1", "which": "the defect's own Y", "neighbours_in_r²SCAN": "10 Si at 2.60 to 2.86 Å", "against": "the line of Y_Si(-1) in the same crystal", "note": "With the hole the far atoms feel only part of the charge that they do of a hole in the perfect crystal (53% in r²SCAN). So some charge may have fallen towards that hole, or another final state may lie close by, and this shift is less sure.", "shift_eV": {"r²SCAN": 0.31, "HSE06": 0.49}, "no_value": {"PBEsol": "With the core hole, the far atoms feel about half of the usual charge or less, by a rough test of ours. So unless a filled defect level is only polarised, the valence band may have given the defect much of an electron, leaving a hole spread over the cell, whose energy this cell can't give."}, "agreement_between_methods": "The two methods agree on the sign. They span 0.18 eV, or 45% of their mean size.", "parts_in_r²SCAN_eV": {"initial_state": 0.43, "screening": -0.12}, "alignment_and_images_included_in_r²SCAN_eV": 0.87, "reference_sites_in_r²SCAN": [{"neighbours": "7 Si at 2.78 to 3.28 Å"}]}, {"line": "Si 2p", "atom": "Si5", "which": "the Si whose bonds the defect changes most, or one of several such, which is on or near a site of its own, 2.6 Å from the nearest part of the defect", "neighbours_in_r²SCAN": "4 Si at 2.31 to 2.52 Å and 1 Y at 2.61 Å", "against": "the line of Si in the perfect crystal", "shift_eV": {"r²SCAN": 1.42, "HSE06": 1.48, "PBEsol": 1.32}, "agreement_between_methods": "The three methods agree on the sign. They span 0.16 eV, or 11% of their mean size.", "parts_in_r²SCAN_eV": {"initial_state": 1.56, "screening": -0.14}, "alignment_and_images_included_in_r²SCAN_eV": 0.67, "reference_sites_in_r²SCAN": [{"neighbours": "4 Si at 2.36 Å"}]}], "structure_in_r²SCAN": {"shape": "One Y lies between the sites, with 10 Si at 2.60 to 2.86 Å.", "largest_force_eV_per_Å": 0.02, "nearest_and_most_shifted_atoms": {"columns": "atom, x, y and z (Å from the defect's middle), and initial-state shift (eV; Si 2p and Y 3d) from its own site in the perfect crystal, or for one of the defect's own atoms from its reference", "rows": ["Y1 0.000 0.000 0.000 +0.43", "Si2 1.502 -1.500 1.501 +1.55", "Si3 -1.501 1.502 1.501 +1.55", "Si4 -1.501 -1.500 -1.502 +1.55", "Si5 1.505 1.505 -1.505 +1.56", "Si6 0.002 2.855 -0.001 +1.26", "Si7 0.001 0.002 -2.855 +1.26", "Si8 2.856 0.002 -0.001 +1.26", "Si9 -0.002 -0.002 2.856 +1.27", "Si10 -2.856 -0.002 0.002 +1.27", "Si11 -0.002 -2.856 0.002 +1.27", "Si12 -4.127 1.389 -1.389 +0.76", "Si13 1.389 -4.127 -1.389 +0.76", "Si14 1.389 1.389 4.128 +0.76", "Si15 4.129 -1.388 -1.391 +0.76", "Si16 1.391 -1.389 -4.128 +0.76"]}, "references": {"Y_Si(-1)": "One Si lies between the sites, with 6 Si at 2.37 to 2.88 Å and 1 Y at 2.88 Å. One Y lies 0.85 Å from a 4-fold site of Si, with 7 Si at 2.78 to 3.28 Å. A 4-fold site of Si is empty, 1.37 Å from the Si and 1.51 Å from the Y. Those two atoms are 2.88 Å apart."}, "primitive_cell_Å": ["0.0000 2.7221 -2.7221", "-2.7221 -2.7221 0.0000", "0.0000 2.7221 2.7221"], "supercell_matrix": [[-3, -6, -3], [-3, 0, 3], [-3, 0, -3]], "nearest_image_Å": 16.3}, "run_times": ["r²SCAN relaxation in VASP, with core levels and a triplet's single point, 2 runs (216 to 217 atoms): 679 to 930 s each on 16 vCPUs (AMD EPYC).", "r²SCAN relaxation of the perfect cell in VASP, with core levels and Bader charges (216 atoms): 466 s on 16 vCPUs (AMD EPYC).", "r²SCAN single point in VASP, and its Bader charges in critic2 (216 atoms): 447 s on 16 vCPUs (Intel Xeon).", "r²SCAN single points without a core hole and with each, in VASP, from a semilocal warm-up, 3 runs (216 to 217 atoms): 488 to 1,673 s each on 16 vCPUs (AMD EPYC, Intel Xeon).", "HSE06 single point without a core hole, in VASP, from a semilocal warm-up, 3 runs (216 to 217 atoms): 1,161 to 1,406 s each on 16 vCPUs (AMD EPYC).", "HSE06 single point with a core hole, in VASP, from a semilocal warm-up, 4 runs (216 to 217 atoms): 870 to 1,959 s each on 16 vCPUs (AMD EPYC, Intel Xeon).", "PBEsol single points without a core hole and with each, in VASP, from a semilocal warm-up, 3 runs (216 to 217 atoms): 297 to 1,032 s each on 16 vCPUs (AMD EPYC, Intel Xeon).", "PBEsol single point without a core hole, in VASP, from a semilocal warm-up (216 atoms): 156 s on 16 vCPUs (AMD EPYC)."]}